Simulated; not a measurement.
{"material": "amorphous Hf₀.₇Y₀.₃O₁.₈₅ on GaN", "family": "amorphous insulators on GaN and silicon carbide", "design": {"channel": "GaN", "host": "Hf", "guest": "Y", "share": 0.3, "nitrogen": 0}, "what": "one periodic stack of amorphous Hf₀.₇Y₀.₃O₁.₈₅ and GaN(0001), with two interfaces", "formula": "Ga120Hf28Y12H18N120O83", "method": "Quenched from the melt with the learned potential PET-MAD, and partly relaxed in r²SCAN with the channel's inner planes held. The barriers use this stack's line-up, HSE06 edges for the channel, and dielectric-dependent PBE0 edges for the vibrating glass. The channel is two mirrored halves, whose backs are capped with hydrogen and face each other across a gap.", "check_against_measurements": {"summary": "Barriers for holes were compared with 18 photoemission values from three groups, mostly of simple oxides on GaN. A change of insulator within one group's values was 0.63 eV off, against 1.03 eV for predicting no change, but among the metal oxides alone it was hardly better than predicting no change. Barriers for electrons failed the same check (1.6 eV off, no better than no change), and oxynitrides, the interface's own dipole and the other properties are unchecked.", "properties": {"barrier for holes": {"bar": "missed, with an error in a change of 0.63 eV, where 0.5 was allowed and predicting no change gives 1.03", "least_change_taken_as_resolved": "0.65 eV"}}, "failed": {"barrier for electrons": "an error in a change of 1.63 eV, against a bar of 0.50 and 1.60 for predicting no change"}}, "known_limit": "Against 12 measured cases on GaN and SiC, ten of this method's conduction edges were within about 0.8 eV, as often high as low. MgO's was about 3 eV too low, and that of an oxide of Al and Ti 1.5 eV too high. So a change in the barrier for electrons between insulators was no better than predicting none.", "caveats": ["By our own rule, a cell is partly crystallised if its cations' strongest Bragg peak is over half a perfect crystal's. Glassy ones have 0.15 to 0.4 of it, and some lie between.", "The hybrid's gaps of these glasses can miss those of real films by about 2 eV either way. Silica's is 9.9 eV against a measured 8.9 (Afanas'ev and Stesmans, 2000), and MgO's barriers on GaN are 2.3 eV for holes and 0.1 for electrons, against a measured 1.2 and 2.8 (Supardan and colleagues, 2019)."], "against_photoemission": "This very pair wasn't compared. In the check's HfO₂ on GaN, the barrier for holes is 0.31 eV above the median of 2 series of measurements (whose values span 1.3 eV). This design may miss by another amount.", "quench_ps": 13.8, "partly_crystallised": false, "strongest_bragg_peak_of_the_cations": 0.456, "barriers_ev": {"electrons": 1.65, "holes": 1.384}, "r2scan_gap_at_one_k_point_ev": 2.216, "largest_force_left_ev_angstrom": 0.085, "structure_from_learned_potential": {"lattice_angstrom": [[9.567, 5.524, 0.0], [-9.567, 5.524, 0.0], [0.0, 0.0, 46.86]], "sites_fractional": [["Ga", 0.0007, 0.5025, 0.5993], ["Ga", 0.173, 0.8354, 0.5996], ["Ga", 0.0068, 0.0054, 0.5993], ["Ga", 0.1694, 0.3352, 0.5962], ["Ga", 0.3364, 0.6666, 0.5997], ["Ga", 0.3409, 0.1648, 0.5979], ["Ga", 0.504, 0.51, 0.5981], ["Ga", 0.6794, 0.8387, 0.5998], ["Ga", 0.508, 0.9963, 0.5969], ["Ga", 0.6697, 0.3366, 0.5988], ["Ga", 0.8358, 0.6685, 0.6], ["Ga", 0.8371, 0.1715, 0.6012], ["N", 0.1696, 0.6675, 0.5859], ["N", 0.3392, 0.9983, 0.5844], ["N", 0.1745, 0.1689, 0.585], ["N", 0.3356, 0.5023, 0.5842], ["N", 0.5065, 0.8278, 0.585], ["N", 0.5029, 0.3382, 0.5858], ["N", 0.6746, 0.6725, 0.5845], ["N", 0.8406, 0.0078, 0.5857], ["N", 0.6704, 0.1695, 0.5854], ["N", 0.8369, 0.5028, 0.5851], ["N", 0.0053, 0.8361, 0.5865], ["N", 0.0014, 0.3365, 0.5852], ["Ga", 0.1671, 0.6667, 0.5439], ["Ga", 0.3337, 0.9993, 0.5431], ["Ga", 0.1675, 0.1664, 0.5432], ["Ga", 0.3341, 0.5009, 0.543], ["Ga", 0.5009, 0.8316, 0.5435], ["Ga", 0.5005, 0.3342, 0.5437], ["Ga", 0.6682, 0.6681, 0.5433], ["Ga", 0.834, 0.0013, 0.5439], ["Ga", 0.6677, 0.1674, 0.5436], ["Ga", 0.834, 0.5008, 0.5435], ["Ga", 0.0005, 0.8334, 0.5442], ["Ga", 0.9991, 0.3335, 0.5436], ["N", 0.0, 0.5, 0.5297], ["N", 0.1667, 0.8333, 0.5297], ["N", 0.0, 0.0, 0.5297], ["N", 0.1667, 0.3333, 0.5297], ["N", 0.3333, 0.6667, 0.5297], ["N", 0.3333, 0.1667, 0.5297], ["N", 0.5, 0.5, 0.5297], ["N", 0.6667, 0.8333, 0.5297], ["N", 0.5, 0.0, 0.5297], ["N", 0.6667, 0.3333, 0.5297], ["N", 0.8333, 0.6667, 0.5297], ["N", 0.8333, 0.1667, 0.5297], ["Ga", 0.0, 0.5, 0.4879], ["Ga", 0.1667, 0.8333, 0.4879], ["Ga", 0.0, 0.0, 0.4879], ["Ga", 0.1667, 0.3333, 0.4879], ["Ga", 0.3333, 0.6667, 0.4879], ["Ga", 0.3333, 0.1667, 0.4879], ["Ga", 0.5, 0.5, 0.4879], ["Ga", 0.6667, 0.8333, 0.4879], ["Ga", 0.5, 0.0, 0.4879], ["Ga", 0.6667, 0.3333, 0.4879], ["Ga", 0.8333, 0.6667, 0.4879], ["Ga", 0.8333, 0.1667, 0.4879], ["N", 0.1667, 0.6667, 0.4742], ["N", 0.3333, 1.0, 0.4742], ["N", 0.1667, 0.1667, 0.4742], ["N", 0.3333, 0.5, 0.4742], ["N", 0.5, 0.8333, 0.4742], ["N", 0.5, 0.3333, 0.4742], ["N", 0.6667, 0.6667, 0.4742], ["N", 0.8333, 1.0, 0.4742], ["N", 0.6667, 0.1667, 0.4742], ["N", 0.8333, 0.5, 0.4742], ["N", 0.0, 0.8333, 0.4742], ["N", 1.0, 0.3333, 0.4742], ["Ga", 0.1667, 0.6667, 0.4325], ["Ga", 0.3333, 1.0, 0.4325], ["Ga", 0.1667, 0.1667, 0.4325], ["Ga", 0.3333, 0.5, 0.4325], ["Ga", 0.5, 0.8333, 0.4325], ["Ga", 0.5, 0.3333, 0.4325], ["Ga", 0.6667, 0.6667, 0.4325], ["Ga", 0.8333, 1.0, 0.4325], ["Ga", 0.6667, 0.1667, 0.4325], ["Ga", 0.8333, 0.5, 0.4325], ["Ga", 0.0, 0.8333, 0.4325], ["Ga", 1.0, 0.3333, 0.4325], ["N", 0.0, 0.5, 0.4188], ["N", 0.1667, 0.8333, 0.4188], ["N", 0.0, 0.0, 0.4188], ["N", 0.1667, 0.3333, 0.4188], ["N", 0.3333, 0.6667, 0.4188], ["N", 0.3333, 0.1667, 0.4188], ["N", 0.5, 0.5, 0.4188], ["N", 0.6667, 0.8333, 0.4188], ["N", 0.5, 0.0, 0.4188], ["N", 0.6667, 0.3333, 0.4188], ["N", 0.8333, 0.6667, 0.4188], ["N", 0.8333, 0.1667, 0.4188], ["Ga", 0.0, 0.5, 0.3771], ["Ga", 0.1667, 0.8333, 0.3771], ["Ga", 0.0, 0.0, 0.3771], ["Ga", 0.1667, 0.3333, 0.3771], ["Ga", 0.3333, 0.6667, 0.3771], ["Ga", 0.3333, 0.1667, 0.3771], ["Ga", 0.5, 0.5, 0.3771], ["Ga", 0.6667, 0.8333, 0.3771], ["Ga", 0.5, 0.0, 0.3771], ["Ga", 0.6667, 0.3333, 0.3771], ["Ga", 0.8333, 0.6667, 0.3771], ["Ga", 0.8333, 0.1667, 0.3771], ["N", 0.1667, 0.6667, 0.3634], ["N", 0.3333, 1.0, 0.3634], ["N", 0.1667, 0.1667, 0.3634], ["N", 0.3333, 0.5, 0.3634], ["N", 0.5, 0.8333, 0.3634], ["N", 0.5, 0.3333, 0.3634], ["N", 0.6667, 0.6667, 0.3634], ["N", 0.8333, 1.0, 0.3634], ["N", 0.6667, 0.1667, 0.3634], ["N", 0.8333, 0.5, 0.3634], ["N", 0.0, 0.8333, 0.3634], ["N", 1.0, 0.3333, 0.3634], ["H", 0.3333, 1.0, 0.3416], ["H", 0.1667, 0.1667, 0.3416], ["H", 0.3333, 0.5, 0.3416], ["H", 0.5, 0.8333, 0.3416], ["H", 0.6667, 0.6667, 0.3416], ["H", 0.6667, 0.1667, 0.3416], ["H", 0.8333, 0.5, 0.3416], ["H", 0.0, 0.8333, 0.3416], ["H", 1.0, 0.3333, 0.3416], ["Ga", 0.0071, 0.5067, 0.9996], ["Ga", 0.1711, 0.8387, 0.0006], ["Ga", 0.0035, 0.0058, 0.0019], ["Ga", 0.1694, 0.3364, 0.0009], ["Ga", 0.3377, 0.6679, 0.0023], ["Ga", 0.335, 0.1711, 0.0012], ["Ga", 0.5003, 0.5021, 1.0], ["Ga", 0.6704, 0.8369, 0.9992], ["Ga", 0.5022, 0.0012, 0.0003], ["Ga", 0.6667, 0.3354, 0.9996], ["Ga", 0.8345, 0.6677, 0.0005], ["Ga", 0.8361, 0.1702, 0.0], ["N", 0.1699, 0.671, 0.0146], ["N", 0.3373, 0.0049, 0.014], ["N", 0.1694, 0.1701, 0.0147], ["N", 0.335, 0.4997, 0.0146], ["N", 0.5053, 0.8371, 0.0139], ["N", 0.5033, 0.3374, 0.0141], ["N", 0.6672, 0.6686, 0.0134], ["N", 0.835, 0.004, 0.0141], ["N", 0.6696, 0.1701, 0.0133], ["N", 0.8359, 0.5011, 0.0128], ["N", 0.0017, 0.836, 0.0135], ["N", 0.0028, 0.3377, 0.0134], ["Ga", 0.1667, 0.6669, 0.0557], ["Ga", 0.334, 0.0005, 0.0555], ["Ga", 0.1672, 0.1672, 0.0559], ["Ga", 0.3337, 0.4995, 0.0558], ["Ga", 0.5013, 0.8342, 0.0554], ["Ga", 0.5008, 0.3342, 0.0555], ["Ga", 0.6664, 0.667, 0.0551], ["Ga", 0.833, 0.0004, 0.0555], ["Ga", 0.6672, 0.1673, 0.0551], ["Ga", 0.8337, 0.4998, 0.055], ["Ga", 0.0004, 0.8335, 0.0554], ["Ga", 0.0004, 0.334, 0.0552], ["N", 0.0, 0.5, 0.0691], ["N", 0.1667, 0.8333, 0.0691], ["N", 0.0, 0.0, 0.0691], ["N", 0.1667, 0.3333, 0.0691], ["N", 0.3333, 0.6667, 0.0691], ["N", 0.3333, 0.1667, 0.0691], ["N", 0.5, 0.5, 0.0691], ["N", 0.6667, 0.8333, 0.0691], ["N", 0.5, 0.0, 0.0691], ["N", 0.6667, 0.3333, 0.0691], ["N", 0.8333, 0.6667, 0.0691], ["N", 0.8333, 0.1667, 0.0691], ["Ga", 0.0, 0.5, 0.1108], ["Ga", 0.1667, 0.8333, 0.1108], ["Ga", 0.0, 0.0, 0.1108], ["Ga", 0.1667, 0.3333, 0.1108], ["Ga", 0.3333, 0.6667, 0.1108], ["Ga", 0.3333, 0.1667, 0.1108], ["Ga", 0.5, 0.5, 0.1108], ["Ga", 0.6667, 0.8333, 0.1108], ["Ga", 0.5, 0.0, 0.1108], ["Ga", 0.6667, 0.3333, 0.1108], ["Ga", 0.8333, 0.6667, 0.1108], ["Ga", 0.8333, 0.1667, 0.1108], ["N", 0.1667, 0.6667, 0.1245], ["N", 0.3333, 1.0, 0.1245], ["N", 0.1667, 0.1667, 0.1245], ["N", 0.3333, 0.5, 0.1245], ["N", 0.5, 0.8333, 0.1245], ["N", 0.5, 0.3333, 0.1245], ["N", 0.6667, 0.6667, 0.1245], ["N", 0.8333, 1.0, 0.1245], ["N", 0.6667, 0.1667, 0.1245], ["N", 0.8333, 0.5, 0.1245], ["N", 0.0, 0.8333, 0.1245], ["N", 1.0, 0.3333, 0.1245], ["Ga", 0.1667, 0.6667, 0.1663], ["Ga", 0.3333, 1.0, 0.1663], ["Ga", 0.1667, 0.1667, 0.1663], ["Ga", 0.3333, 0.5, 0.1663], ["Ga", 0.5, 0.8333, 0.1663], ["Ga", 0.5, 0.3333, 0.1663], ["Ga", 0.6667, 0.6667, 0.1663], ["Ga", 0.8333, 1.0, 0.1663], ["Ga", 0.6667, 0.1667, 0.1663], ["Ga", 0.8333, 0.5, 0.1663], ["Ga", 0.0, 0.8333, 0.1663], ["Ga", 1.0, 0.3333, 0.1663], ["N", 0.0, 0.5, 0.1799], ["N", 0.1667, 0.8333, 0.1799], ["N", 0.0, 0.0, 0.1799], ["N", 0.1667, 0.3333, 0.1799], ["N", 0.3333, 0.6667, 0.1799], ["N", 0.3333, 0.1667, 0.1799], ["N", 0.5, 0.5, 0.1799], ["N", 0.6667, 0.8333, 0.1799], ["N", 0.5, 0.0, 0.1799], ["N", 0.6667, 0.3333, 0.1799], ["N", 0.8333, 0.6667, 0.1799], ["N", 0.8333, 0.1667, 0.1799], ["Ga", 0.0, 0.5, 0.2217], ["Ga", 0.1667, 0.8333, 0.2217], ["Ga", 0.0, 0.0, 0.2217], ["Ga", 0.1667, 0.3333, 0.2217], ["Ga", 0.3333, 0.6667, 0.2217], ["Ga", 0.3333, 0.1667, 0.2217], ["Ga", 0.5, 0.5, 0.2217], ["Ga", 0.6667, 0.8333, 0.2217], ["Ga", 0.5, 0.0, 0.2217], ["Ga", 0.6667, 0.3333, 0.2217], ["Ga", 0.8333, 0.6667, 0.2217], ["Ga", 0.8333, 0.1667, 0.2217], ["N", 0.1667, 0.6667, 0.2354], ["N", 0.3333, 1.0, 0.2354], ["N", 0.1667, 0.1667, 0.2354], ["N", 0.3333, 0.5, 0.2354], ["N", 0.5, 0.8333, 0.2354], ["N", 0.5, 0.3333, 0.2354], ["N", 0.6667, 0.6667, 0.2354], ["N", 0.8333, 1.0, 0.2354], ["N", 0.6667, 0.1667, 0.2354], ["N", 0.8333, 0.5, 0.2354], ["N", 0.0, 0.8333, 0.2354], ["N", 1.0, 0.3333, 0.2354], ["H", 0.3333, 1.0, 0.2571], ["H", 0.1667, 0.1667, 0.2571], ["H", 0.3333, 0.5, 0.2571], ["H", 0.5, 0.8333, 0.2571], ["H", 0.6667, 0.6667, 0.2571], ["H", 0.6667, 0.1667, 0.2571], ["H", 0.8333, 0.5, 0.2571], ["H", 0.0, 0.8333, 0.2571], ["H", 1.0, 0.3333, 0.2571], ["Y", 0.5262, 0.747, 0.6646], ["O", 0.2667, 0.3159, 0.808], ["O", 0.6441, 0.1672, 0.9139], ["O", 0.2385, 0.9469, 0.6934], ["Y", 0.217, 0.2109, 0.6615], ["O", 0.1187, 0.6355, 0.9013], ["O", 0.5553, 0.9739, 0.8018], ["O", 0.3458, 0.1886, 0.9617], ["O", 0.8275, 0.7015, 0.8579], ["O", 0.6538, 0.9181, 0.8776], ["O", 0.8177, 0.5078, 0.9065], ["Hf", 0.8769, 0.963, 0.6696], ["O", 0.0046, 0.33, 0.9092], ["O", 0.1684, 0.3181, 0.9612], ["Hf", 0.161, 0.4817, 0.8838], ["O", 0.3883, 0.8161, 0.9152], ["Hf", 0.2703, 0.8087, 0.7189], ["O", 0.3407, 0.4809, 0.7445], ["Hf", 0.1566, 0.4848, 0.6604], ["O", 0.345, 0.0382, 0.9013], ["O", 0.9797, 0.3702, 0.6896], ["O", 0.7031, 0.208, 0.7401], ["O", 0.3337, 0.6587, 0.9639], ["Hf", 0.9047, 0.3488, 0.8225], ["O", 0.4379, 0.8814, 0.6892], ["Hf", 0.0011, 0.177, 0.9356], ["O", 0.6216, 0.1674, 0.6825], ["O", 0.0362, 0.4945, 0.7929], ["O", 0.4576, 0.9325, 0.742], ["O", 0.8556, 0.0039, 0.9147], ["Hf", 0.104, 0.9802, 0.7205], ["O", 0.2655, 0.1814, 0.7271], ["Hf", 0.6661, 0.0087, 0.837], ["O", 0.9451, 0.9047, 0.7468], ["Y", 0.7514, 0.5375, 0.8234], ["Hf", 0.396, 0.3721, 0.7156], ["O", 0.512, 0.016, 0.9609], ["O", 0.2502, 0.4092, 0.6908], ["O", 0.6841, 0.7205, 0.7619], ["Hf", 0.6364, 0.5017, 0.6613], ["O", 0.0229, 0.0329, 0.6383], ["O", 0.8273, 0.6574, 0.6392], ["O", 0.1008, 0.3808, 0.8456], ["Hf", 0.6162, 0.0413, 0.7122], ["O", 0.2008, 0.6486, 0.7499], ["O", 0.4815, 0.9889, 0.8569], ["Hf", 0.326, 0.8421, 0.8778], ["O", 0.9981, 0.0184, 0.9624], ["O", 0.5749, 0.44, 0.7385], ["O", 0.0418, 0.7346, 0.7222], ["Hf", 0.0478, 0.6801, 0.7661], ["O", 0.146, 0.8496, 0.8618], ["Hf", 0.4768, 0.1505, 0.9385], ["O", 0.187, 0.839, 0.9617], ["O", 0.9259, 0.5183, 0.8493], ["Y", 0.846, 0.3596, 0.9335], ["O", 0.7981, 0.5089, 0.6868], ["Y", 0.7854, 0.6687, 0.7238], ["Y", 0.1397, 0.4567, 0.7253], ["Hf", 0.1649, 0.0389, 0.8868], ["O", 0.949, 0.7423, 0.7995], ["O", 0.167, 0.1719, 0.9152], ["O", 0.2817, 0.662, 0.8585], ["O", 0.9965, 0.8495, 0.9054], ["Y", 0.621, 0.9443, 0.9258], ["O", 0.7146, 0.7273, 0.9092], ["Hf", 0.6736, 0.3465, 0.7603], ["O", 0.1893, 0.8358, 0.6397], ["O", 0.3406, 0.1333, 0.6374], ["O", 0.9054, 0.1639, 0.8151], ["O", 0.5, 0.9587, 0.6351], ["Hf", 0.412, 0.2637, 0.8142], ["O", 0.6791, 0.3602, 0.6381], ["Hf", 0.9535, 0.6571, 0.8812], ["O", 0.822, 0.6728, 0.961], ["Y", 0.5629, 0.2035, 0.8733], ["O", 0.3018, 0.4672, 0.9054], ["O", 0.9971, 0.0368, 0.8647], ["O", 0.5236, 0.5568, 0.6363], ["O", 0.6953, 0.8531, 0.96], ["O", 0.3256, 0.0479, 0.8145], ["Hf", 0.5019, 0.5644, 0.7722], ["O", 0.8459, 0.5445, 0.7555], ["Hf", 0.3697, 0.9873, 0.6575], ["O", 0.7134, 0.8602, 0.6395], ["O", 0.5596, 0.3532, 0.8446], ["Hf", 0.406, 0.9855, 0.7804], ["O", 0.6098, 0.6266, 0.6916], ["O", 0.7422, 0.2089, 0.8502], ["O", 0.9203, 0.829, 0.6889], ["Hf", 0.2082, 0.6962, 0.9429], ["O", 0.8544, 0.1893, 0.96], ["Y", 0.6563, 0.5265, 0.9302], ["O", 0.2582, 0.1678, 0.8533], ["O", 0.0599, 0.0198, 0.8075], ["Hf", 0.3306, 0.3489, 0.9348], ["Hf", 0.8047, 0.8675, 0.8737], ["O", 0.0488, 0.0963, 0.6934], ["O", 0.7544, 0.8829, 0.8312], ["Hf", 0.131, 0.8915, 0.8197], ["Y", 0.8517, 0.8904, 0.7874], ["O", 0.1954, 0.6311, 0.6933], ["O", 0.7561, 0.3608, 0.8006], ["O", 0.8373, 0.197, 0.64], ["O", 0.1689, 0.3421, 0.6357], ["O", 0.4526, 0.3369, 0.6778], ["Y", 0.999, 0.6934, 0.6687], ["O", 0.6558, 0.332, 0.9593], ["O", 0.0231, 0.5256, 0.9598], ["O", 0.7216, 0.9549, 0.6959], ["O", 0.4848, 0.3208, 0.9139], ["O", 0.2201, 0.7863, 0.8018], ["Hf", 0.8037, 0.3199, 0.6654], ["Hf", 0.0942, 0.1873, 0.8311], ["O", 0.5653, 0.4545, 0.7952], ["O", 0.4417, 0.645, 0.8007], ["O", 0.3224, 0.6445, 0.6398], ["O", 0.2126, 0.9064, 0.7555], ["Y", 0.2448, 0.6019, 0.8127], ["Hf", 0.8639, 0.8473, 0.9394], ["O", 0.4842, 0.1964, 0.7776], ["O", 0.9995, 0.5059, 0.6405], ["O", 0.4848, 0.4886, 0.9603]]}, "structure_after_r2scan": {"lattice_angstrom": [[9.567, 5.524, 0.0], [-9.567, 5.524, 0.0], [0.0, 0.0, 46.86]], "sites_fractional": [["Ga", 0.9974, 0.4994, 0.5989], ["Ga", 0.1673, 0.8306, 0.5979], ["Ga", 0.0019, 0.0017, 0.5995], ["Ga", 0.166, 0.3322, 0.5964], ["Ga", 0.3332, 0.6646, 0.5992], ["Ga", 0.3349, 0.1609, 0.5982], ["Ga", 0.5009, 0.5071, 0.5978], ["Ga", 0.6737, 0.8348, 0.5997], ["Ga", 0.5035, 0.9952, 0.597], ["Ga", 0.6669, 0.3331, 0.5982], ["Ga", 0.8329, 0.6661, 0.5997], ["Ga", 0.8335, 0.1682, 0.6006], ["N", 0.1665, 0.6636, 0.5852], ["N", 0.3348, 0.996, 0.5841], ["N", 0.1696, 0.1656, 0.585], ["N", 0.3325, 0.4998, 0.5842], ["N", 0.503, 0.8268, 0.585], ["N", 0.4988, 0.3344, 0.586], ["N", 0.6714, 0.6699, 0.5843], ["N", 0.8362, 0.0038, 0.5857], ["N", 0.6671, 0.1666, 0.5851], ["N", 0.8338, 0.5005, 0.5849], ["N", 0.0009, 0.8337, 0.5859], ["N", 0.9985, 0.3338, 0.585], ["Ga", 0.1667, 0.6659, 0.5435], ["Ga", 0.3334, 0.9994, 0.543], ["Ga", 0.1669, 0.166, 0.5434], ["Ga", 0.3335, 0.5005, 0.543], ["Ga", 0.5006, 0.8317, 0.5435], ["Ga", 0.4998, 0.3336, 0.5438], ["Ga", 0.668, 0.6679, 0.5433], ["Ga", 0.8335, 0.0008, 0.544], ["Ga", 0.6673, 0.1669, 0.5435], ["Ga", 0.8338, 0.5006, 0.5435], ["Ga", 0.9997, 0.8333, 0.5439], ["Ga", 0.9989, 0.3333, 0.5435], ["N", 0.0, 0.5, 0.5297], ["N", 0.1667, 0.8333, 0.5297], ["N", 0.0, 0.0, 0.5297], ["N", 0.1667, 0.3333, 0.5297], ["N", 0.3333, 0.6667, 0.5297], ["N", 0.3333, 0.1667, 0.5297], ["N", 0.5, 0.5, 0.5297], ["N", 0.6667, 0.8333, 0.5297], ["N", 0.5, 0.0, 0.5297], ["N", 0.6667, 0.3333, 0.5297], ["N", 0.8333, 0.6667, 0.5297], ["N", 0.8333, 0.1667, 0.5297], ["Ga", 0.0, 0.5, 0.4879], ["Ga", 0.1667, 0.8333, 0.4879], ["Ga", 0.0, 0.0, 0.4879], ["Ga", 0.1667, 0.3333, 0.4879], ["Ga", 0.3333, 0.6667, 0.4879], ["Ga", 0.3333, 0.1667, 0.4879], ["Ga", 0.5, 0.5, 0.4879], ["Ga", 0.6667, 0.8333, 0.4879], ["Ga", 0.5, 0.0, 0.4879], ["Ga", 0.6667, 0.3333, 0.4879], ["Ga", 0.8333, 0.6667, 0.4879], ["Ga", 0.8333, 0.1667, 0.4879], ["N", 0.1667, 0.6667, 0.4742], ["N", 0.3333, 1.0, 0.4742], ["N", 0.1667, 0.1667, 0.4742], ["N", 0.3333, 0.5, 0.4742], ["N", 0.5, 0.8333, 0.4742], ["N", 0.5, 0.3333, 0.4742], ["N", 0.6667, 0.6667, 0.4742], ["N", 0.8333, 1.0, 0.4742], ["N", 0.6667, 0.1667, 0.4742], ["N", 0.8333, 0.5, 0.4742], ["N", 0.0, 0.8333, 0.4742], ["N", 1.0, 0.3333, 0.4742], ["Ga", 0.1667, 0.6667, 0.4325], ["Ga", 0.3333, 1.0, 0.4325], ["Ga", 0.1667, 0.1667, 0.4325], ["Ga", 0.3333, 0.5, 0.4325], ["Ga", 0.5, 0.8333, 0.4325], ["Ga", 0.5, 0.3333, 0.4325], ["Ga", 0.6667, 0.6667, 0.4325], ["Ga", 0.8333, 1.0, 0.4325], ["Ga", 0.6667, 0.1667, 0.4325], ["Ga", 0.8333, 0.5, 0.4325], ["Ga", 0.0, 0.8333, 0.4325], ["Ga", 1.0, 0.3333, 0.4325], ["N", 0.0, 0.5, 0.4188], ["N", 0.1667, 0.8333, 0.4188], ["N", 0.0, 0.0, 0.4188], ["N", 0.1667, 0.3333, 0.4188], ["N", 0.3333, 0.6667, 0.4188], ["N", 0.3333, 0.1667, 0.4188], ["N", 0.5, 0.5, 0.4188], ["N", 0.6667, 0.8333, 0.4188], ["N", 0.5, 0.0, 0.4188], ["N", 0.6667, 0.3333, 0.4188], ["N", 0.8333, 0.6667, 0.4188], ["N", 0.8333, 0.1667, 0.4188], ["Ga", 0.0, 0.5, 0.3771], ["Ga", 0.1667, 0.8333, 0.3771], ["Ga", 0.0, 0.0, 0.3771], ["Ga", 0.1667, 0.3333, 0.3771], ["Ga", 0.3333, 0.6667, 0.3771], ["Ga", 0.3333, 0.1667, 0.3771], ["Ga", 0.5, 0.5, 0.3771], ["Ga", 0.6667, 0.8333, 0.3771], ["Ga", 0.5, 0.0, 0.3771], ["Ga", 0.6667, 0.3333, 0.3771], ["Ga", 0.8333, 0.6667, 0.3771], ["Ga", 0.8333, 0.1667, 0.3771], ["N", 0.1667, 0.6667, 0.3634], ["N", 0.3333, 1.0, 0.3634], ["N", 0.1667, 0.1667, 0.3634], ["N", 0.3333, 0.5, 0.3634], ["N", 0.5, 0.8333, 0.3634], ["N", 0.5, 0.3333, 0.3634], ["N", 0.6667, 0.6667, 0.3634], ["N", 0.8333, 1.0, 0.3634], ["N", 0.6667, 0.1667, 0.3634], ["N", 0.8333, 0.5, 0.3634], ["N", 0.0, 0.8333, 0.3634], ["N", 1.0, 0.3333, 0.3634], ["H", 0.3333, 1.0, 0.3416], ["H", 0.1667, 0.1667, 0.3416], ["H", 0.3333, 0.5, 0.3416], ["H", 0.5, 0.8333, 0.3416], ["H", 0.6667, 0.6667, 0.3416], ["H", 0.6667, 0.1667, 0.3416], ["H", 0.8333, 0.5, 0.3416], ["H", 0.0, 0.8333, 0.3416], ["H", 1.0, 0.3333, 0.3416], ["Ga", 0.0024, 0.5036, 0.9994], ["Ga", 0.1671, 0.836, 0.0004], ["Ga", 0.9993, 0.0027, 0.0015], ["Ga", 0.165, 0.3336, 0.0005], ["Ga", 0.3333, 0.6652, 0.002], ["Ga", 0.3307, 0.1682, 0.0011], ["Ga", 0.4958, 0.4993, 0.9998], ["Ga", 0.6663, 0.8342, 0.9992], ["Ga", 0.4984, 0.9986, 0.0004], ["Ga", 0.6622, 0.3324, 0.9995], ["Ga", 0.8304, 0.665, 0.0005], ["Ga", 0.832, 0.1673, 0.9999], ["N", 0.1657, 0.6684, 0.0145], ["N", 0.3333, 0.0023, 0.014], ["N", 0.1653, 0.1675, 0.0145], ["N", 0.331, 0.4971, 0.0144], ["N", 0.5012, 0.8342, 0.0138], ["N", 0.4992, 0.3348, 0.0139], ["N", 0.6633, 0.666, 0.0133], ["N", 0.8314, 0.0016, 0.014], ["N", 0.666, 0.1678, 0.0133], ["N", 0.8318, 0.4985, 0.0128], ["N", 0.998, 0.8335, 0.0134], ["N", 0.9991, 0.3351, 0.0133], ["Ga", 0.1661, 0.6667, 0.0556], ["Ga", 0.3334, 0.0002, 0.0555], ["Ga", 0.1667, 0.167, 0.0558], ["Ga", 0.3332, 0.4992, 0.0557], ["Ga", 0.5008, 0.8338, 0.0554], ["Ga", 0.5003, 0.3339, 0.0554], ["Ga", 0.6658, 0.6666, 0.0551], ["Ga", 0.8326, 0.0002, 0.0554], ["Ga", 0.6668, 0.1671, 0.0551], ["Ga", 0.8332, 0.4995, 0.055], ["Ga", 0.9999, 0.8332, 0.0553], ["Ga", 1.0, 0.3338, 0.0551], ["N", 0.0, 0.5, 0.0691], ["N", 0.1667, 0.8333, 0.0691], ["N", 0.0, 0.0, 0.0691], ["N", 0.1667, 0.3333, 0.0691], ["N", 0.3333, 0.6667, 0.0691], ["N", 0.3333, 0.1667, 0.0691], ["N", 0.5, 0.5, 0.0691], ["N", 0.6667, 0.8333, 0.0691], ["N", 0.5, 0.0, 0.0691], ["N", 0.6667, 0.3333, 0.0691], ["N", 0.8333, 0.6667, 0.0691], ["N", 0.8333, 0.1667, 0.0691], ["Ga", 0.0, 0.5, 0.1108], ["Ga", 0.1667, 0.8333, 0.1108], ["Ga", 0.0, 0.0, 0.1108], ["Ga", 0.1667, 0.3333, 0.1108], ["Ga", 0.3333, 0.6667, 0.1108], ["Ga", 0.3333, 0.1667, 0.1108], ["Ga", 0.5, 0.5, 0.1108], ["Ga", 0.6667, 0.8333, 0.1108], ["Ga", 0.5, 0.0, 0.1108], ["Ga", 0.6667, 0.3333, 0.1108], ["Ga", 0.8333, 0.6667, 0.1108], ["Ga", 0.8333, 0.1667, 0.1108], ["N", 0.1667, 0.6667, 0.1245], ["N", 0.3333, 1.0, 0.1245], ["N", 0.1667, 0.1667, 0.1245], ["N", 0.3333, 0.5, 0.1245], ["N", 0.5, 0.8333, 0.1245], ["N", 0.5, 0.3333, 0.1245], ["N", 0.6667, 0.6667, 0.1245], ["N", 0.8333, 1.0, 0.1245], ["N", 0.6667, 0.1667, 0.1245], ["N", 0.8333, 0.5, 0.1245], ["N", 0.0, 0.8333, 0.1245], ["N", 1.0, 0.3333, 0.1245], ["Ga", 0.1667, 0.6667, 0.1663], ["Ga", 0.3333, 1.0, 0.1663], ["Ga", 0.1667, 0.1667, 0.1663], ["Ga", 0.3333, 0.5, 0.1663], ["Ga", 0.5, 0.8333, 0.1663], ["Ga", 0.5, 0.3333, 0.1663], ["Ga", 0.6667, 0.6667, 0.1663], ["Ga", 0.8333, 1.0, 0.1663], ["Ga", 0.6667, 0.1667, 0.1663], ["Ga", 0.8333, 0.5, 0.1663], ["Ga", 0.0, 0.8333, 0.1663], ["Ga", 1.0, 0.3333, 0.1663], ["N", 0.0, 0.5, 0.1799], ["N", 0.1667, 0.8333, 0.1799], ["N", 0.0, 0.0, 0.1799], ["N", 0.1667, 0.3333, 0.1799], ["N", 0.3333, 0.6667, 0.1799], ["N", 0.3333, 0.1667, 0.1799], ["N", 0.5, 0.5, 0.1799], ["N", 0.6667, 0.8333, 0.1799], ["N", 0.5, 0.0, 0.1799], ["N", 0.6667, 0.3333, 0.1799], ["N", 0.8333, 0.6667, 0.1799], ["N", 0.8333, 0.1667, 0.1799], ["Ga", 0.0, 0.5, 0.2217], ["Ga", 0.1667, 0.8333, 0.2217], ["Ga", 0.0, 0.0, 0.2217], ["Ga", 0.1667, 0.3333, 0.2217], ["Ga", 0.3333, 0.6667, 0.2217], ["Ga", 0.3333, 0.1667, 0.2217], ["Ga", 0.5, 0.5, 0.2217], ["Ga", 0.6667, 0.8333, 0.2217], ["Ga", 0.5, 0.0, 0.2217], ["Ga", 0.6667, 0.3333, 0.2217], ["Ga", 0.8333, 0.6667, 0.2217], ["Ga", 0.8333, 0.1667, 0.2217], ["N", 0.1667, 0.6667, 0.2354], ["N", 0.3333, 1.0, 0.2354], ["N", 0.1667, 0.1667, 0.2354], ["N", 0.3333, 0.5, 0.2354], ["N", 0.5, 0.8333, 0.2354], ["N", 0.5, 0.3333, 0.2354], ["N", 0.6667, 0.6667, 0.2354], ["N", 0.8333, 1.0, 0.2354], ["N", 0.6667, 0.1667, 0.2354], ["N", 0.8333, 0.5, 0.2354], ["N", 0.0, 0.8333, 0.2354], ["N", 1.0, 0.3333, 0.2354], ["H", 0.3333, 1.0, 0.2571], ["H", 0.1667, 0.1667, 0.2571], ["H", 0.3333, 0.5, 0.2571], ["H", 0.5, 0.8333, 0.2571], ["H", 0.6667, 0.6667, 0.2571], ["H", 0.6667, 0.1667, 0.2571], ["H", 0.8333, 0.5, 0.2571], ["H", 0.0, 0.8333, 0.2571], ["H", 1.0, 0.3333, 0.2571], ["Y", 0.5158, 0.7302, 0.6655], ["O", 0.2472, 0.2964, 0.807], ["O", 0.6332, 0.1578, 0.9141], ["O", 0.2015, 0.9134, 0.6913], ["Y", 0.2027, 0.1992, 0.6632], ["O", 0.1077, 0.6258, 0.9012], ["O", 0.542, 0.9631, 0.8023], ["O", 0.3353, 0.1796, 0.9616], ["O", 0.8179, 0.692, 0.8572], ["O", 0.6405, 0.9081, 0.878], ["O", 0.8042, 0.4947, 0.9059], ["Hf", 0.8617, 0.9469, 0.6698], ["O", 0.9938, 0.3201, 0.9089], ["O", 0.1585, 0.3106, 0.9609], ["Hf", 0.1513, 0.4726, 0.884], ["O", 0.3769, 0.8087, 0.9153], ["Hf", 0.2564, 0.8007, 0.7197], ["O", 0.337, 0.4693, 0.7427], ["Hf", 0.1525, 0.4816, 0.6596], ["O", 0.3341, 0.03, 0.9014], ["O", 0.9791, 0.3621, 0.6888], ["O", 0.6876, 0.1833, 0.7424], ["O", 0.3236, 0.6515, 0.9637], ["Hf", 0.8933, 0.338, 0.8237], ["O", 0.4227, 0.8807, 0.6892], ["Hf", 0.9905, 0.1675, 0.9354], ["O", 0.6319, 0.1666, 0.6846], ["O", 0.0251, 0.4828, 0.7935], ["O", 0.4442, 0.9153, 0.7425], ["O", 0.8447, 0.9942, 0.9145], ["Hf", 0.0874, 0.9722, 0.7203], ["O", 0.2607, 0.1751, 0.7181], ["Hf", 0.6529, 0.9992, 0.8373], ["O", 0.9493, 0.9352, 0.7489], ["Y", 0.7346, 0.522, 0.8235], ["Hf", 0.4026, 0.3738, 0.7122], ["O", 0.5017, 0.0082, 0.9611], ["O", 0.255, 0.4152, 0.6889], ["O", 0.681, 0.7017, 0.7611], ["Hf", 0.6326, 0.4912, 0.6598], ["O", 0.0096, 0.0192, 0.6387], ["O", 0.8238, 0.6536, 0.6388], ["O", 0.0908, 0.3707, 0.8461], ["Hf", 0.6031, 0.0247, 0.7123], ["O", 0.1879, 0.6353, 0.7491], ["O", 0.4674, 0.9785, 0.8567], ["Hf", 0.3137, 0.8317, 0.8778], ["O", 0.9886, 0.0093, 0.962], ["O", 0.568, 0.4194, 0.738], ["O", 0.0184, 0.7201, 0.725], ["Hf", 0.0306, 0.6565, 0.7669], ["O", 0.1342, 0.8381, 0.8619], ["Hf", 0.4654, 0.1408, 0.9385], ["O", 0.1766, 0.8315, 0.9614], ["O", 0.9162, 0.51, 0.8494], ["Y", 0.8353, 0.3495, 0.9334], ["O", 0.7934, 0.5012, 0.6861], ["Y", 0.7729, 0.6363, 0.7234], ["Y", 0.1372, 0.4481, 0.7242], ["Hf", 0.1528, 0.0287, 0.887], ["O", 0.9352, 0.7273, 0.7981], ["O", 0.157, 0.1641, 0.9149], ["O", 0.273, 0.6527, 0.8584], ["O", 0.9849, 0.8389, 0.9054], ["Y", 0.6099, 0.9364, 0.926], ["O", 0.7041, 0.7153, 0.9091], ["Hf", 0.6598, 0.3234, 0.7614], ["O", 0.1746, 0.8195, 0.6376], ["O", 0.3194, 0.118, 0.6374], ["O", 0.8924, 0.1533, 0.8157], ["O", 0.4886, 0.9611, 0.635], ["Hf", 0.3945, 0.2481, 0.8145], ["O", 0.676, 0.352, 0.6375], ["Hf", 0.941, 0.6465, 0.8813], ["O", 0.8141, 0.6652, 0.9609], ["Y", 0.5489, 0.1931, 0.8738], ["O", 0.2931, 0.4582, 0.9049], ["O", 0.9845, 0.025, 0.8653], ["O", 0.521, 0.5523, 0.6359], ["O", 0.6857, 0.8449, 0.9599], ["O", 0.3043, 0.032, 0.814], ["Hf", 0.4936, 0.5508, 0.7712], ["O", 0.8334, 0.517, 0.7559], ["Hf", 0.3452, 0.9685, 0.6568], ["O", 0.6983, 0.8482, 0.6395], ["O", 0.5466, 0.3395, 0.8444], ["Hf", 0.3907, 0.9714, 0.7804], ["O", 0.5906, 0.5982, 0.6927], ["O", 0.7294, 0.1996, 0.8508], ["O", 0.9037, 0.815, 0.6905], ["Hf", 0.1975, 0.6883, 0.9429], ["O", 0.8441, 0.1802, 0.9598], ["Y", 0.6471, 0.5161, 0.9307], ["O", 0.2466, 0.1587, 0.8536], ["O", 0.0408, 0.0014, 0.8093], ["Hf", 0.3207, 0.3405, 0.9346], ["Hf", 0.7907, 0.8563, 0.8735], ["O", 0.0248, 0.0852, 0.6933], ["O", 0.7401, 0.8723, 0.8314], ["Hf", 0.113, 0.8735, 0.8198], ["Y", 0.837, 0.8788, 0.7872], ["O", 0.183, 0.6264, 0.6925], ["O", 0.7437, 0.3464, 0.8016], ["O", 0.8308, 0.1888, 0.6393], ["O", 0.1619, 0.3342, 0.6357], ["O", 0.4489, 0.3275, 0.6745], ["Y", 0.9955, 0.6893, 0.6693], ["O", 0.6474, 0.3255, 0.9592], ["O", 0.013, 0.5173, 0.9595], ["O", 0.6979, 0.9287, 0.6952], ["O", 0.4745, 0.3118, 0.9138], ["O", 0.2065, 0.7732, 0.8008], ["Hf", 0.8023, 0.3123, 0.6652], ["Hf", 0.0789, 0.1731, 0.8315], ["O", 0.5488, 0.4392, 0.7954], ["O", 0.43, 0.634, 0.7984], ["O", 0.3188, 0.6414, 0.6391], ["O", 0.2072, 0.904, 0.7535], ["Y", 0.2359, 0.5904, 0.8129], ["Hf", 0.8531, 0.838, 0.9392], ["O", 0.4677, 0.1814, 0.7782], ["O", 0.9947, 0.5001, 0.6398], ["O", 0.4751, 0.4804, 0.9602]]}, "definitions": "The barrier for holes is the channel's valence edge less the insulator's, and that for electrons is the insulator's conduction edge less the channel's. By our own rule, the glass's valence edge passes over one filled level for every 20 anions, which in oxides usually puts it 0.2 to 0.7 eV under the highest, and with nitrogen can put it further. Its conduction edge passes over up to as many empty levels that are spread over fewer than ten atoms.", "run_times": ["r²SCAN and HSE06 on the channel's crystal (4 atoms): 11 s on 16 vCPUs (Intel Xeon).", "melt, quench and vibrations of the glass with PET-MAD, 6 runs (97 atoms): 1,533 to 2,542 s each on 4 vCPUs (AMD EPYC).", "r²SCAN relaxation of the glass in the DFT code, 6 runs (97 atoms): 140 to 791 s each on 16 vCPUs (AMD EPYC, Intel Xeon).", "levels of the glass in the DFT code, once with HSE06 and twice with dielectric-dependent PBE0, 6 runs (97 atoms): 467 to 721 s each on 16 vCPUs (AMD EPYC, Intel Xeon).", "melt and quench of the insulator on the channel with PET-MAD, 10 runs (291 atoms): 1,187 to 2,361 s each on 16 vCPUs (AMD EPYC, Intel Xeon).", "r²SCAN relaxation of the stack in the DFT code, 10 runs (381 atoms): 486 to 1,016 s each on 16 vCPUs (AMD EPYC, Intel Xeon)."]}